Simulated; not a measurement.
{"formula": "NaAs", "space_group": "P2_1/c", "property": "dielectric response", "method": {"name": "r²SCAN perturbation theory, at 0 K", "program": "dft", "known_error": "In our tests against measurements, in r²SCAN, electronic permittivities of main-group and closed-shell compounds were typically 4% too high (65 crystals), and static ones under 20 were 4% off (85, mostly measured at room temperature)."}, "notes": ["In our tests on crystals that have gaps under 1.5 eV and no Pb or Bi, the electronic permittivity was up to 40% off.", "The indices and the reflectance, at normal incidence, hold well below the gap and above the vibrations, and the polarisability is by Clausius and Mossotti's relation. A single permittivity is a mean over directions, and the single index and the reflectance follow from the mean electronic permittivity. The principal indices are listed lowest first, and the birefringence is their spread.", "Tensors have x along a and y in the plane of a and b, and a Born tensor is that of the atom at its site's listed position, with a row for each direction of the field. An element's sites are numbered in the structure's order.", "The listed frequencies are harmonic, at Γ and transverse, with each degenerate set given once. Stability away from Γ wasn't calculated."], "caution": "Some of these results are doubtful; see the notes after them.", "values": {"static_permittivity": 13.0, "electronic_permittivity": 8.54, "ionic_permittivity": 4.49, "refractive_index": 2.92, "principal_refractive_indices": [2.659, 2.85, 3.227], "birefringence": 0.569, "reflectance_below_the_gap": 0.24, "electronic_polarisability_Å3_per_formula_unit": 7.99, "static_permittivity_tensor": [[13.2, 0, 0.3], [0, 14.2, 0], [0.3, 0, 11.7]], "electronic_permittivity_tensor": [[7.95, 0, 0.39], [0, 10.4, 0], [0.39, 0, 7.24]], "born_charges_e": [{"site": "Na1", "mean": 1.14, "tensor": [[1.33, 0, -0.05], [-0.05, 1.15, -0.05], [-0.17, 0.08, 0.95]]}, {"site": "Na2", "mean": 1.17, "tensor": [[0.98, -0.05, -0.01], [-0.17, 1.21, 0.06], [0.07, -0.08, 1.33]]}, {"site": "As1", "mean": -1.12, "tensor": [[-0.87, 0.49, -0.11], [0.29, -1.18, -0.04], [-0.15, -0.24, -1.32]]}, {"site": "As2", "mean": -1.19, "tensor": [[-1.44, 0.28, 0.18], [0.19, -1.17, 0.07], [0.25, 0.44, -0.96]]}], "infrared_active_frequencies_cm-1": [60, 94, 95, 108, 108, 114, 128, 131, 137, 149, 155, 158, 161, 168, 172, 174, 186, 204, 219, 223, 230], "permittivity_that_each_adds": [0.18, 0.11, 0.24, 0.74, 0.02, 0.43, 0.04, 1.05, 0.01, 0.15, 0.02, 0.33, 0.14, 0.59, 0.15, 0.15, 0.06, 0.0, 0.02, 0.0, 0.04], "other_optical_frequencies_cm-1": [47, 50, 67, 82, 97, 104, 105, 116, 126, 129, 133, 137, 140, 142, 157, 162, 171, 182, 185, 189, 210, 219, 223, 231], "highest_polar_longitudinal_frequency_cm-1": 233}, "structure": {"cell": {"a": 6.226, "b": 5.848, "c": 11.52, "beta": 116.74}, "sites": [["Na", "4e", 0.2193, 0.11, 0.3301], ["Na", "4e", 0.2348, 0.6627, 0.5323], ["As", "4e", 0.3138, 0.161, 0.619], ["As", "4e", 0.3188, 0.6068, 0.2888]], "relaxed_in": "r²SCAN", "starting_structure": "a calculated one from the Materials Project"}, "ground_state": {"method": "r²SCAN", "program": "dft", "energy_above_hull_meV_per_atom": 0, "magnetic_order": "none"}, "notes_on_the_results": {"notes": ["The k-mesh may be coarse for the vibrations. It wasn't refined further, since a small error in their forces would change the static permittivity by under 4%.", "The least direct gap is only 0.94 eV in r²SCAN, whose gaps are usually too narrow, so the electronic permittivity and the figures that grow with it may be too large. In our tests r²SCAN's ε∞ was 7% above measurement in GaAs, but 29% in Cu₂O, whose band edge has d states.", "Of the 4.49 that the ions add to the mean permittivity, 1.05 comes from the vibration at 131 cm⁻¹ (kinetic energy 78% Na and 22% As), 0.74 from that at 108 cm⁻¹ (50% As and 50% Na) and 0.59 from that at 168 cm⁻¹ (77% Na and 23% As). The lowest vibration that adds 0.1 or more is at 60 cm⁻¹ (93% As), and adds 0.18. The polar vibrations' mean frequency, weighted by what each adds and taken over inverse squares, is 120 cm⁻¹.", "The lowest optical vibration's kinetic energy is 87% As and 13% Na, and the highest one's 93% As.", "The structure's symmetry forbids piezoelectricity.", "The remaining notes are on the crystal's structure and ground state.", "At its size, the gap in r²SCAN is typically 20 to 40% too narrow, by our tests, and can be under half the real one."]}, "run_times": {"this_property": ["r²SCAN DFPT Γ-point phonons, permittivity and Born charges with their ground state (16 atoms, 60 k-points, further k-points of its own for the field's response): 2.1 min on 16 vCPUs (AMD EPYC)."]}}